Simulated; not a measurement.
{"formula": "CeAgCl5", "space_group": "C2/c", "property": "electric field gradients and quadrupole couplings", "method": {"name": "r²SCAN+rVV10", "program": "dft", "known_error": "In our tests on 74 crystals, 83 quadrupole couplings of various elements lay typically 10% from the measured ones, and within 25% four times in five, though small ones can be far off."}, "notes": ["The gradients are for atoms at rest. Vzz is the tensor's principal value of largest size. A coupling is the size of eQVzz/h, for the isotope's tabulated quadrupole moment Q (Stone, IAEA, INDC(NDS)-0833, 2021). A site's number counts its element's sites in the structure's order.", "Spin–orbit coupling is left out, which can move the gradients at and beside Ce. In our tests it moved some heavy elements' by next to nothing, and Bi's in Bi₂Se₃ by over half.", "The remaining notes are on the crystal's structure and ground state.", "r²SCAN+rVV10 puts Cu's and Ag's filled d levels too high, so such a compound's gap is typically 1 to 2 eV too narrow, and can close."], "caution": "Some of these results are doubtful; see the notes after them.", "values": {"sites": {"Ag": {"Vzz_1e21_V_per_m2": 3.96, "asymmetry": 0.91}, "Ce": {"Vzz_1e21_V_per_m2": 11.8, "asymmetry": 0.19}, "Cl1": {"Vzz_1e21_V_per_m2": 5.62, "asymmetry": 0.38, "Vzz_axis": "at 24° to its shortest bond (to Ce)", "isotope": "35Cl", "quadrupole_coupling_size_MHz": 11.1, "highest_NQR_line_MHz": 5.68}, "Cl2": {"Vzz_1e21_V_per_m2": 6.08, "asymmetry": 0.66, "Vzz_axis": "at 19° to its shortest bond (to Ag)", "isotope": "35Cl", "quadrupole_coupling_size_MHz": 12.0, "highest_NQR_line_MHz": 6.42}, "Cl3": {"Vzz_1e21_V_per_m2": -5.17, "asymmetry": 0.98, "isotope": "35Cl", "quadrupole_coupling_size_MHz": 10.2, "highest_NQR_line_MHz": 5.87}}}, "structure": {"cell": {"a": 6.673, "b": 12.624, "c": 9.635, "beta": 107.26}, "sites": [["Ag", "4e", 0, 0.0082, 0.25], ["Ce", "4c", 0.25, 0.25, 0], ["Cl", "4e", 0, 0.6619, 0.25], ["Cl", "8f", 0.0636, 0.1414, 0.4645], ["Cl", "8f", 0.1583, 0.4077, 0.1418]], "relaxed_in": "r²SCAN+rVV10", "starting_structure": "a calculated one from the Alexandria database"}, "ground_state": {"method": "r²SCAN+rVV10", "program": "dft", "energy_above_hull_meV_per_atom": 47, "magnetic_order": "none"}, "notes_on_the_results": {"notes": ["By Löwdin's projections, Cl1's p orbital along the axis of Vzz holds 1.70 electrons, and the two across it 1.83 each on average; Cl2's p orbital along the axis of Vzz holds 1.73 electrons, and the two across it 1.83 each on average; Cl3's p orbital along the axis of Vzz holds 1.85 electrons, and the two across it 1.76 each on average. These counts move charge from anions to cations, so they compare only between sites with like neighbours, and to about 0.03 electron. In our tests an imbalance of under 0.2 electron followed the gradient poorly.", "Where the asymmetry is near 1, Vzz's sign and axis say little."]}, "run_times": {"this_property": ["r²SCAN+rVV10 single point with electric field gradients (14 atoms, 96 k-points): 31 s on 16 vCPUs (Intel Xeon).", "r²SCAN+rVV10 single point (14 atoms, 96 k-points): 35 s on 16 vCPUs (Intel Xeon).", "Together these used 18 vCPU-minutes."]}}